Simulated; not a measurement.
{"property": "core-level binding energies and their shifts (XPS)", "surface": "bare Al(111)", "species": "N2O (nitrous oxide), after a reaction on the surface. It is split into N2 (with no bond to the surface) and O (bonded to the surface's Al). Within the adsorbate 1 N–O bond opened.", "structure_from": "r²SCAN+rVV10 in our DFT code relaxed it, after a search with a learned potential. That search was for the whole adsorbate and met this product on the way, so other products may lie lower, and the barrier to it wasn't calculated. In that functional it lies at -5.15 eV from the clean slab and the free adsorbate.", "series": ["Core levels of the products of the adsorption of oxidants on bare Al(111), changing the oxidant", "Core levels of the products of the adsorption of N2O on the close-packed faces of bare metals, changing the metal"], "slab": "The slab was cut from the bulk crystal, with 4 atomic layers. The lowest 2 are held at the bulk's places. Here its cell has 64 Al, 2 N and O in all, on 1.10 nm², which makes 0.91 of the added species per nm².", "definition": "A binding energy is the energy that takes one electron out of that atom's core shell, with the other electrons relaxed and the nuclei held, as in the main line of an X-ray photoelectron spectrum (XPS). It counts from the Fermi level. For a shift from a gas, the clean face's work function is added. A shift is this line less the other, so that a positive one is a higher binding energy. Its initial-state part is the change in the depth of the shell's Kohn–Sham level without a hole, and its final-state part is the rest, which is negative where the hole is better screened. Satellites, multiplets and vibrations are left out.", "method": "Plane-wave PAW DFT in VASP 6.6.1, in r²SCAN, RPBE and PBEsol, all on that one structure, with a cutoff of 450 eV, real-space projectors, Gaussian smearing of 0.15 eV, a Γ-centred 3×3 mesh, and the Coulomb kernel cut off across the vacuum. The PAW files are Al_GW, N_GW and O. Each energy is the difference of two self-consistent total energies, with and without the hole (ΔSCF). The hole is spherical and has no spin, and the rest of the core is frozen. The runs have no spin. The electron goes to the Fermi level. Our own classical correction, for a charge and its mirror image with the calculated dipole, takes out the repulsion of the hole's periodic images. Charges are Bader's, from critic2, and count the hole's own. They're only a rough guide to a shift, since a hole makes its atom's basin swell, and the border between two atoms of one element moves easily. So a species' gain of Bader electrons overstates what the hole draws from the slab, most of all where its atom is bonded to the surface. A bond here is a distance within about 0.4 Å of the sum of two covalent radii.", "scale": "The calculation gives only differences, so each functional is made to match one measured line of each element, which no shift depends on: O 1s at 539.9 eV in H2O gas (as given by Ozaki et al., 2016); N 1s at 405.52 eV in NH3 gas (as given by Jana and Herbert, 2023); Al 2p3/2 at 72.7 eV from the Fermi level in aluminium (as given by Preobrajenski et al., 2021).", "known_errors": "Our lab check was on faces of metals, clean and with atoms or small molecules. r²SCAN missed 19 measured shifts of the substrate's own top atoms by 0.07 eV on average, or 20% of their mean size (RPBE by 0.06 eV and PBEsol by 0.06 eV), and by 0.1 at most, and had the right sign in 15 of the 15 of 0.2 eV or more. It missed 34 binding energies by 0.20 eV on average, or 0.05% (RPBE by 0.26 eV and PBEsol by 0.27 eV), and by 0.7 at most. In a change of those from one species or surface to another it missed by 0.29 eV, or 23% of the changes' mean size. That met our own marks. It had no case like this one, with such a species on this sort of substrate, so these values' errors may be larger. On the molecules by which we chose the PAW files, r²SCAN's shifts differed on average from those of all-electron PySCF, whose whole core relaxes, by 0.03 eV for O (2%; 8 molecules; 0.05 eV in the final-state part alone), 0.04 eV for N (1%; 8 molecules; 0.02 eV in the final-state part alone) and 0.15 eV for Al (6%; 6 molecules; 0.09 eV in the final-state part alone). In tests on Al, Cu or Ru, a line moved by 0.02 eV on average and 0.07 at most with the holes twice as far apart, at the same coverage (6 holes, in PBEsol); by 0.01 eV on average and 0.02 at most with a finer k-mesh (6 holes, in PBEsol); by 0.04 eV on average and 0.14 at most with a cutoff of 600 eV and exact projectors (6 holes, in r²SCAN). At the top of a tall species the holes' distance moved one by 0.11 eV. No thicker slab of a metal was tested. No shift of a surface species from a free molecule was checked against measurements, and such a one also has the error of the face's vacuum level. The lines are for this coverage, and include the field of the species in the other cells. In three PBEsol tests outside metals, a quarter of the coverage moved a line by 0.14 to 0.37 eV, or 14 to 27% of the species' change to the vacuum level. A line also depends on its structure: bonds 0.02 Å shorter moved one molecule's Hf 4f by 0.22 eV.", "substrate": {"about": "Its own lines are of a hole in a supercell of 64 atoms of the bulk crystal, at the slab's calculated lattice. The scales' crystals have lattices of their own, so even a pure metal's line can differ a little from the one that sets its scale.", "binding_energy_eV": {"Al 2p3/2": {"r²SCAN": 72.65, "RPBE": 72.64, "PBEsol": 72.64}}, "clean_face's_work_function_eV": {"r²SCAN": 4.07, "RPBE": 3.97, "PBEsol": 4.1}, "work_function_with_the_species_in_r²SCAN_eV": 4.05}, "lines": [{"line": "O 1s", "atom": "O1", "which_is": "O, bonded to 3 Al of the surface", "atoms_like_it_with_itself": 1, "bond_lengths_ang": {"surface Al": [1.84, 1.84, 1.84]}, "height_over_the_clean_face's_outermost_heavy_atom_ang": 0.8, "binding_energy_eV": {"r²SCAN": 530.91, "RPBE": 530.84, "PBEsol": 531.05}, "shifts": [{"from": "free N2O's O bonded to N", "eV": {"r²SCAN": -6.82, "RPBE": -6.83, "PBEsol": -6.67}, "initial-state_part_in_r²SCAN_eV": -2.45, "final-state_part_in_r²SCAN_eV": -4.37}], "in_r²SCAN": {"bader_charge_without_and_with_the_hole_e": [-1.76, -1.08], "species'_gain_of_bader_electrons_with_the_hole": 0.32, "correction_for_the_hole's_images_already_included_eV": 0.0}}, {"line": "N 1s", "atom": "N2", "which_is": "N in N2 (which has no bond to the surface), bonded to N", "atoms_like_it_with_itself": 2, "bond_lengths_ang": {"N": [1.09]}, "height_over_the_clean_face's_outermost_heavy_atom_ang": 3.7, "doubt": "The hole draws much of an electron from the slab, although its species has no bond to the surface. That state may be weak in a spectrum, whose main line would then lie higher.", "binding_energy_eV": {"r²SCAN": 400.63, "RPBE": 400.35, "PBEsol": 400.49}, "shifts": [{"from": "free N2O's N bonded to N", "eV": {"r²SCAN": -3.82, "RPBE": -3.95, "PBEsol": -3.88}, "initial-state_part_in_r²SCAN_eV": 0.27, "final-state_part_in_r²SCAN_eV": -4.09}], "in_r²SCAN": {"bader_charge_without_and_with_the_hole_e": [null, -0.7], "species'_gain_of_bader_electrons_with_the_hole": 0.95, "correction_for_the_hole's_images_already_included_eV": 0.0}}, {"line": "Al 2p3/2", "atom": "Al3", "which_is": "surface Al bonded to 9 Al, and to O of the species", "atoms_like_it_with_itself": 3, "bond_lengths_ang": {"Al": "2.79 to 2.91", "species O": [1.84]}, "height_over_the_clean_face's_outermost_heavy_atom_ang": 0.1, "binding_energy_eV": {"r²SCAN": 73.13, "RPBE": 73.13, "PBEsol": 73.12}, "shifts": [{"from": "the substrate's own line", "eV": {"r²SCAN": 0.48, "RPBE": 0.48, "PBEsol": 0.48}, "initial-state_part_in_r²SCAN_eV": 0.39, "final-state_part_in_r²SCAN_eV": 0.09}], "in_r²SCAN": {"bader_charge_without_and_with_the_hole_e": [0.7, -0.49], "correction_for_the_hole's_images_already_included_eV": 0.0}}], "agreement_of_the_functionals": {"shifts_whose_sign_they_agree_on": 3, "shifts_whose_sign_they_disagree_on": 0, "their_mean_span": "0.10 eV, or 3% of the shifts' mean size"}, "clean_face's_top_atoms'_binding_energies_in_r²SCAN_eV": ["Al bonded to 9 Al, 0.0 Å deep: 72.58", "Al bonded to 12 Al, 2.3 Å deep: 72.63"], "structure": {"about": "In Å, with z along the outward normal. The atoms with lines are numbered, and the rest of the species and the slab's nearest atoms follow.", "cell_ang": [[11.281, 0.0, 0.0], [-5.641, 9.77, 0.0], [0.0, 0.0, 21.0]], "atoms": ["O1 0.00 0.00 0.00", "N2 -0.67 1.67 2.84", "Al3 -1.46 0.84 -0.76", "N 0.41 1.83 2.91", "Al -0.01 -1.68 -0.75", "Al 1.45 0.84 -0.75", "Al -2.83 3.27 -0.76", "Al -4.25 0.82 -0.76", "Al -2.84 1.64 -3.11", "Al -0.01 3.29 -0.87", "Al -2.86 -1.64 -0.86", "Al -1.42 -0.80 -3.11", "Al -0.02 1.63 -3.11", "Al 2.85 -1.65 -0.81", "Al 1.42 -0.82 -3.10"]}, "run_times": ["the ground state of a slab in VASP, in PBEsol and then RPBE and then r²SCAN (67 atoms): 791 s on 16 vCPUs (AMD EPYC).", "a core hole of a slab in VASP, in PBEsol and then RPBE and then r²SCAN, 3 runs (67 atoms): 330 to 631 s each on 16 vCPUs (Intel Xeon)."]}